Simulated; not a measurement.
{"formula": "TaPd6Ag", "space_group": "P4/mmm", "property": "electric field gradients and quadrupole couplings", "method": {"name": "r²SCAN", "program": "our DFT code", "known_error": "In our tests on 74 crystals, 83 quadrupole couplings of various elements lay typically 10% from the measured ones, and within 25% four times in five, though small ones can be far off."}, "notes": ["The gradients are for atoms at rest. Vzz is the tensor's principal value of largest size. A coupling is the size of eQVzz/h, for the isotope's tabulated quadrupole moment Q (Stone, IAEA, INDC(NDS)-0833, 2021). A site's number counts its element's sites in the structure's order.", "Spin–orbit coupling is left out, which can move the gradients at and beside Ta. In our tests it moved some heavy elements' by next to nothing, and Bi's in Bi₂Se₃ by over half."], "caution": "Some of these results are doubtful; see the notes after them.", "values": {"sites": {"Ta": {"Vzz_1e21_V_per_m2": -3.95, "asymmetry": 0.0, "isotope": "181Ta", "quadrupole_coupling_size_MHz": 303, "highest_NQR_line_MHz": 64.8}, "Pd1": {"Vzz_1e21_V_per_m2": -9.56, "asymmetry": 0.0, "Vzz_axis": "along c", "isotope": "105Pd", "quadrupole_coupling_size_MHz": 153, "highest_NQR_line_MHz": 45.8}, "Pd2": {"Vzz_1e21_V_per_m2": 0.01}, "Pd3": {"Vzz_1e21_V_per_m2": -5.8, "asymmetry": 0.28, "Vzz_axis": "at right angles to c", "isotope": "105Pd", "quadrupole_coupling_size_MHz": 92.5, "highest_NQR_line_MHz": 27.3}, "Ag": {"Vzz_1e21_V_per_m2": 1.82, "asymmetry": 0.0}}}, "structure": {"cell": {"a": 3.948, "c": 7.88}, "sites": [["Ta", "1a", 0, 0, 0], ["Pd", "1c", 0.5, 0.5, 0], ["Pd", "1d", 0.5, 0.5, 0.5], ["Pd", "4i", 0, 0.5, 0.2389], ["Ag", "1b", 0, 0, 0.5]], "relaxed_in": "r²SCAN", "starting_structure": "a calculated one from the Alexandria database"}, "ground_state": {"method": "r²SCAN", "program": "our DFT code", "energy_above_hull_meV_per_atom": 0, "magnetic_order": "none"}, "notes_on_the_results": {"notes": ["At Pd2, a coarser mesh of k-points changes the gradient by 120%.", "By Löwdin's projections, Pd1's d orbitals hold 9.26 electrons, and dxy + dx²−y² − (dxz + dyz)/2 − dz² is −0.10, with z along the axis of Vzz; Pd2's d orbitals hold 9.42 electrons, and dxy + dx²−y² − (dxz + dyz)/2 − dz² is +0.05, with z along the axis of Vzz; Pd3's d orbitals hold 9.30 electrons, and dxy + dx²−y² − (dxz + dyz)/2 − dz² is −0.05, with z along the axis of Vzz. These counts move charge from anions to cations, so they compare only between sites with like neighbours, and to about 0.03 electron. A positive imbalance makes Vzz more positive, but uneven p orbitals, which aren't counted, often outweigh it.", "The gradient at Pd1, Pd2 and Pd3 is what is left of large parts that cancel. In our repeats of gradients over 0.3 × 10²¹ V/m² that passed our other checks, our DFT code's and VASP's sizes differed by over a quarter at 3 of 36 sites of Pd and 12 of 55 of Pt.", "At Ta and Ag, a coarser mesh of k-points may change the gradient by up to a quarter, or by 0.04 × 10²¹ V/m² where it is small.", "At Pd2 the asymmetry comes out as 0.00, with Vzz along c, and 105Pd's coupling and highest NQR line as 0.233 and 0.07 MHz. Only Vzz is given as a value, and it shows only that the gradient is near zero, since in a metal so small a one may be mostly the k-mesh's noise."]}, "run_times": {"this_property": ["Our DFT code, r²SCAN single point with electric field gradients (8 atoms, 3,150 k-points): 17 s on 16 vCPUs (AMD EPYC).", "Our DFT code, r²SCAN single point with electric field gradients (8 atoms, 1,536 k-points): 28 s on 4 vCPUs (AMD EPYC).", "Our DFT code, r²SCAN single point (8 atoms, 810 k-points): 22 s on 4 vCPUs (AMD EPYC).", "Together these used 7.9 vCPU-minutes."]}}